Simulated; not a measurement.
{"formula": "C13H14CoN2O8S2", "space_group": "P-1", "property": "orbital make-up of the electronic states", "method": {"name": "r²SCAN+rVV10, with Löwdin's projections of the states", "program": "our DFT code", "known_error": "In our tests on 61 crystals, our DFT code and VASP agreed within 0.05 eV on a centre and 1 point on a share nine times in ten, but another choice of orbitals often changes a share by 10 to 60% of itself, and typically moves a centre by 0.1 eV, or by 0.3 for an early metal's d and 0.7 for a metal's p."}, "notes": ["Our DFT code projects the states on free atoms' orbitals, made orthogonal by Löwdin's method, and our own script averages over energy, so counts and shares are approximate.", "A shell's centre is the mean energy of the middle 80% of its filled states, over all its element's atoms, and its marks are the means around their 10% and 90% points. Its count includes its share of the bonds, so a formally empty shell has one too.", "Energies are from the valence-band top, and states are counted down to −12 eV. A shell may have gaps between its marks, so its centre is a mean and needn't be a level. Weight in a distant band can pull a mark far out, and the centre too.", "The shares of the highest filled and the lowest empty state are means over any states that are degenerate with them. Those within 0.3 eV can differ, since a flatter band nearby can outweigh that state.", "The rest of the states lies in shells that aren't named, such as most elements' outer s, or in no orbital, as between the atoms. Most metals' empty p shells aren't projected on, so their neighbours' counts and shares take in part of that weight.", "The remaining notes are on the crystal's structure and ground state.", "Without a U, the gap in r²SCAN+rVV10 of a compound with moments on an open d shell can be several times too narrow.", "r²SCAN+rVV10 can choose the wrong magnetic order, or give one to a crystal that really has none."], "caution": "Some of these results are doubtful; see the notes after them.", "values": {"filled_shells": {"N 2p": {"electrons_per_atom": 3.5, "centre_eV": -5.21, "lower_mark_eV": -9.5, "upper_mark_eV": -2.0}, "H 1s": {"electrons_per_atom": 0.6, "centre_eV": -6.98, "lower_mark_eV": -9.9, "upper_mark_eV": -4.0}, "Co 3d": {"electrons_per_atom": 7.2, "centre_eV": -1.78, "lower_mark_eV": -5.0, "upper_mark_eV": 0.0}, "C 2p": {"electrons_per_atom": 2.7, "centre_eV": -5.65, "lower_mark_eV": -9.7, "upper_mark_eV": -2.1}, "O 2p": {"electrons_per_atom": 4.9, "centre_eV": -4.68, "lower_mark_eV": -8.6, "upper_mark_eV": -2.3}, "S 3p": {"electrons_per_atom": 1.4, "centre_eV": -7.85, "lower_mark_eV": -10.2, "upper_mark_eV": -5.3}}, "shares_within_0.3_eV_of_the_valence_band_top_percent": {"Co 3d": 90, "O 2p": 4, "C 2p": 4, "the rest": 1}, "shares_within_0.3_eV_of_the_conduction_band_bottom_percent": {"Co 3d": 56, "C 2p": 31, "N 2p": 10, "O 2p": 1, "the rest": 2}, "shares_of_the_highest_filled_state_percent": {"Co 3d": 88, "C 2p": 6, "O 2p": 5, "the rest": 1}, "shares_of_the_lowest_empty_state_percent": {"Co 3d": 76, "C 2p": 19, "O 2p": 2, "N 2p": 2, "the rest": 1}, "other_spins_edge_below_the_valence_band_top_eV": 0.41, "other_spins_edge_above_the_conduction_band_bottom_eV": 0.24, "top_and_bottom_have_opposite_spins": false}, "structure": {"cell": {"a": 7.582, "b": 9.438, "c": 11.828, "alpha": 83.48, "beta": 76.28, "gamma": 88.07}, "sites": [["N", "2i", 0.1247, 0.1897, 0.1027], ["N", "2i", 0.2221, 0.0317, 0.2797], ["H", "2i", 0.0175, 0.3743, 0.0379], ["H", "2i", 0.0263, 0.5114, 0.7061], ["H", "2i", 0.0792, 0.3082, 0.8326], ["H", "2i", 0.1588, 0.9885, 0.6498], ["H", "2i", 0.1879, 0.583, 0.7359], ["H", "2i", 0.2266, 0.0748, 0.7902], ["H", "2i", 0.2272, 0.5108, 0.4445], ["H", "2i", 0.2503, 1.0061, 0.4489], ["H", "2i", 0.2812, 0.8504, 0.654], ["H", "2i", 0.3584, 0.8438, 0.8657], ["H", "2i", 0.3705, 0.426, 0.5343], ["H", "2i", 0.4117, 0.7742, 0.4314], ["H", "2i", 0.4442, 0.695, 0.0304], ["H", "2i", 0.4686, 0.6676, 0.2414], ["Co", "2i", 0.0794, 0.2244, 0.2776], ["C", "2i", 0.0818, 0.2738, 0.0153], ["C", "2i", 0.1166, 0.236, 0.9011], ["C", "2i", 0.197, 0.1061, 0.8778], ["C", "2i", 0.204, 0.062, 0.0807], ["C", "2i", 0.2426, 0.0141, 0.9687], ["C", "2i", 0.255, 0.9769, 0.1756], ["C", "2i", 0.2774, 0.9582, 0.3675], ["C", "2i", 0.2895, 0.4106, 0.4717], ["C", "2i", 0.3292, 0.8788, 0.9525], ["C", "2i", 0.3426, 0.8446, 0.157], ["C", "2i", 0.3681, 0.8271, 0.3565], ["C", "2i", 0.3763, 0.797, 0.0434], ["C", "2i", 0.3996, 0.7694, 0.2518], ["O", "2i", -0.0103, 0.3762, 0.6296], ["O", "2i", 0.018, 0.2547, 0.4568], ["O", "2i", 0.0551, 0.5842, 0.7518], ["O", "2i", 0.1603, 0.8898, 0.685], ["O", "2i", 0.1914, 0.1701, 0.6013], ["O", "2i", 0.3188, 0.3453, 0.2596], ["O", "2i", 0.4243, 0.5442, 0.6964], ["O", "2i", 0.5006, 0.2086, 0.38], ["S", "2i", 0.1087, 0.292, 0.5461], ["S", "2i", 0.4331, 0.3486, 0.3437]], "relaxed_in": "r²SCAN+rVV10", "starting_structure": "a measured one from the Crystallography Open Database"}, "ground_state": {"method": "r²SCAN+rVV10", "program": "our DFT code", "energy_above_hull_meV_per_atom": 203, "magnetic_order": "ferromagnetic", "kind_of_order_is_decided_in_this_method": false}, "notes_on_the_results": {"notes": ["What a shell has below the lowest energy that is counted, as in the 2s bands of N, O and F, is left out, so its count can be short. That limit may run through a band here, so the marks and centres of S 3p may depend on it.", "The remaining notes are on the crystal's structure and ground state.", "The magnetic order is undecided, since the lowest states are too close to rank with confidence."]}, "run_times": {"this_property": ["Our DFT code, r²SCAN+rVV10 single point with density of states (80 atoms, 36 k-points, 240-point k-mesh for the density of states, spin-polarised): 15 min on 16 vCPUs (Intel Xeon)."]}}